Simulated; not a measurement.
{"formula": "CoSi2", "space_group": "Fm-3m", "property": "relaxed structure and ground state", "method": {"name": "LDA", "program": "dft", "in_general": "The crystal is relaxed with density functional theory in a plane-wave PAW code, using LDA, the local density approximation, with spin. DFT starts from a learned potential's guess (PET-MAD or PET-OMat) where that lies near the starting structure, and from the starting structure too where the guess goes far. A few collinear magnetic orders are tried wherever a moment survives, and the relaxation keeps the starting symmetry unless such an order lowers it. All this is at 0 K, for perfectly ordered crystals, without zero-point energy, spin–orbit coupling, a Hubbard U or long-range dispersion forces.", "caveats": ["Its PAW files were made for PBE, and in tests two programs' LDA formation energies typically differed by 0.01 eV per atom, and by 0.02 in oxides."]}, "structure": {"cell": {"a": 5.274}, "sites": [["Co", "4a", 0, 0, 0], ["Si", "8c", 0.25, 0.25, 0.25]], "relaxed_in": "LDA", "starting_structure": "a measured one from the Crystallography Open Database", "before_relaxation": {"space_group": "Fm-3m", "cell": {"a": 5.365}, "sites": [["Co", "4a", 0, 0, 0], ["Si", "8c", 0.25, 0.25, 0.25]]}}, "values": {"volume_Å3_per_atom": 12.22, "density_g_per_cm3": 5.21, "formation_energy_eV_per_atom": -0.619, "band_gap_eV": 0.0, "magnetic_order": "none"}, "measured": ["Measured at an unlisted temperature: a = 5.365 Å (Comptes Rendus Hebdomadaires des Seances de l'Academie des Sciences 231, 626, 1950; COD 1008148). The relaxed volume is 5.0% smaller."], "notes_on_the_results": {"notes": ["Relaxed CoSi₂: space group Fm-3m, 3 atoms in the primitive cell, 12.22 Å³ per atom, 5.21 g/cm³", "Neighbours: Co has 8 Si at 2.28 Å [cube]. Si has 4 Co at 2.28 Å and 6 Si at 2.64 Å. The shortest Co–Co distance is 3.73 Å.", "Formation energy: −0.619 eV per atom, from ferromagnetic hcp Co (space group P6_3/mmc) and Si (space group Fd-3m).", "Magnetism: no moments. No lower state came from starting with parallel spins.", "Band gap (LDA): none, so it is a metal. The density of states at the Fermi level, averaged over about 0.1 eV, is 0.33 per eV per atom."]}, "run_times": {"this_calculation": ["LDA single point, 4 runs (3 atoms): from 1 s (1,024 k-points, spin-polarised, light settings) to 2 s (1,024 k-points, light settings) on 4 vCPUs, summing to 7 s.", "LDA relaxation, 2 runs (3 atoms, 4 steps): 2 s (1,024 k-points) and 5 s (18×18×18 k-mesh) on 4 vCPUs (AMD EPYC).", "LDA single point with band energies (3 atoms, 11×11×11 k-mesh, bands at 199 k-points): 1 s on 4 vCPUs (AMD EPYC).", "Together these used 60 vCPU-seconds."]}}